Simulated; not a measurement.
{"property": "migration barrier, by several methods", "host": "MoS2", "host_structure": "bulk 2H", "defect": "interstitial Ar", "charge": 0, "unpaired_electrons": 0, "definition": "The highest point of the lowest path that was found on which the guest can travel without end in at least one direction, counted from the defect's lowest form (a form is a relaxed local minimum), at a fixed charge and spin. As for diffusion in equilibrium, the path needn't pass through that form, though a guest that starts there has to get out of it first. The guest may take a host atom's site while that atom stays beside it (within 3.3 Å for the lowest form, unless the path has a lower one, and about 4.7 Å on the way, or 0.3 Å more in the larger cell). It leaves out the energy to form the defect, and any trapping at others. That path is r²SCAN's, for travel within the (0 0 1) plane. Only this charge was tried. It needn't be the stable one at a given Fermi level.", "in_every_method": "The structures are r²SCAN's, in fixed supercells on the host's measured lattice (Physical Review B 65, 092105, 2002), and the other methods' values are at those. A method shares the doubts of those that it builds on. There is no zero-point, thermal or spin–orbit term, and the two functionals have no added dispersion term. The values are for supercells with no spin polarisation, and a state with opposite moments on two parts of the defect can be lower.", "check_against_measurements": "Only the two functionals were set against measurements of anything like this defect. The search can miss a lower form or path, which no later method would mend, and a measured barrier can include trapping or be along a harder direction.", "methods": [{"method": "r²SCAN", "program": "dft", "how": "Plane-wave PAW DFT, on the host's measured lattice (Physical Review B 65, 092105, 2002), with the supercell fixed and all atoms free, but for one far atom in each layer, whose two coordinates along the layer were fixed to keep the layers in register. Forms were relaxed from many starts and joined by climbing-image elastic bands, in r²SCAN at 420 eV, in 72 sites with one mean-value k-point. The search then went on from its low forms and hops in 192 sites with one mean-value k-point. In all it took 63 relaxations and 21 bands in r²SCAN. r²SCAN's barrier is from single points on the deciding structures, at 520 eV with 2×2×2 k-points. Those runs were made earlier, and aren't among the times below.", "known_error": "It missed 10 loosely measured barriers of interstitials, most in nitrides, by 0.43 eV on average (at worst 1.15 too low).", "doubts": ["Some of these results are doubtful; see the notes after them."], "barrier_eV": 1.41, "notes_on_the_results": {"doubts": ["r²SCAN's barrier changed by -0.35 eV from the smaller supercell to the larger, so it may not be converged in the cell's size. The larger has twice as many layers but is only 15% wider, so the guest is hardly more dilute along them."]}}, {"method": "HSE06", "program": "dft", "how": "r²SCAN's value, plus the change from r²SCAN to HSE06 in self-consistent single points, in 72 sites at 520 eV with one mean-value k-point.", "known_error": "With its own structures it did about as well as r²SCAN on those.", "doubts": ["Some of these results are doubtful; see the notes after them."], "barrier_eV": 1.42, "notes_on_the_results": {"doubts": ["r²SCAN's value in the smaller cell, where this and the later corrections are taken, differs from the larger cell's by 0.34 eV."]}}, {"method": "RPA+ on r²SCAN's orbitals", "program": "dft", "how": "r²SCAN's value, plus the change from r²SCAN to exact exchange with random-phase correlation and a local short-range correction, evaluated once on r²SCAN's orbitals. That is for the whole cell of 72 sites at 500 eV, without the cores' correlation, at the one k-point (½, ½, 0).", "known_error": "It wasn't checked on this sort of defect, and was no nearer than r²SCAN to other guests' measured barriers. Another k-point moved its change by up to 0.24 eV in a test with a small gap, and by 0.03 or less in four others.", "barrier_eV": 1.45, "each_run_with_its_scf": ["25.7 minutes on 32 vCPUs, with 23 GiB", "25.2 minutes on 32 vCPUs, with 23 GiB"]}, {"method": "RPA+ on HSE06's orbitals", "program": "dft", "how": "HSE06's value, plus the change from HSE06 to exact exchange with random-phase correlation and a local short-range correction, evaluated once on HSE06's orbitals. That is for the whole cell of 72 sites at 500 eV, without the cores' correlation, at the one k-point (½, ½, 0).", "known_error": "It wasn't checked on this sort of defect, and was no nearer than r²SCAN to other guests' measured barriers. Other k-points moved its change by up to 0.05 eV in five hops in Si and Ge.", "doubts": ["Some of these results are doubtful; see the notes after them."], "barrier_eV": 1.45, "each_run_with_its_scf": ["31.9 minutes on 32 vCPUs, with 29 GiB", "30.6 minutes on 32 vCPUs, with 29 GiB"], "notes_on_the_results": {"doubts": ["The program warned of gap_may_close, as given below."]}}, {"method": "CCSD(T) embedded in RPA+", "program": "dft", "how": "The value in RPA+ on HSE06's orbitals, plus the change when coupled cluster with singles, doubles and perturbative triples replaces it for 56 electrons on and around 1 Ar and 6 S, in the same cell and at the same k-point. It keeps about 8 to 11 virtual natural orbitals for each occupied one, with an MP2 correction for more. The rest of the crystal stays in RPA+.", "known_error": "It wasn't checked on this sort of defect, and was no nearer than r²SCAN to other guests' measured barriers. A larger region or more virtual orbitals moved it by up to 0.03 eV in five simple closed-shell hops.", "doubts": ["Some of these results are doubtful; see the notes after them."], "barrier_eV": 1.48, "each_run_with_its_scf_and_rpa": ["70.3 minutes on 32 vCPUs, with 39 GiB", "74.5 minutes on 32 vCPUs, with 39 GiB"], "notes_on_the_results": {"doubts": ["The program warned of gap_may_close, as given below."]}}], "warnings_in_those_runs": {"gap_may_close": "In an SCF for embedding: The band gap may be spurious or overestimated because this calculation uses exact exchange with too few k-points.", "correlation_precision": "With these settings, the correlated method runs partly below double precision."}, "structures": {"about": "r²SCAN's places in the smaller cell, in Å, of the atoms near the change, at the minimum and then at the saddle, where like atoms are paired by nearness. The saddle needn't lie beside the minimum, so the arrows needn't show a single hop, and an atom's periodic image may be nearer to the guest than the place that is shown. A star marks CCSD(T)'s region.", "unit_cell_ang": [[3.169, 0.0, 0.0], [-1.585, 2.744, 0.0], [0.0, 0.0, 12.324]], "supercell_ang": [[9.507, 5.489, 0.0], [0.0, -10.978, 0.0], [0.0, 0.0, -12.324]], "atoms": ["Ar* 0.00 0.00 0.00 → 0.79 1.35 0.02", "S* 0.00 1.93 1.78 → -0.22 1.95 2.08", "S* 1.68 0.97 -1.77 → 1.80 0.77 -2.05", "S* -1.68 0.97 -1.77 → -1.53 0.90 -1.70", "S* 1.67 -0.97 1.77 → 1.55 -0.87 1.74", "S* 0.00 -1.94 -1.77 → 0.08 -1.83 -1.68", "S* -1.68 -0.98 1.77 → -1.62 -0.84 1.72", "S 0.00 3.64 -1.65 → 0.03 3.60 -1.69", "S 3.14 1.81 1.65 → 3.11 1.83 1.73"]}, "run_times": ["r²SCAN single point, in the DFT code, 2 runs (73 atoms): 10 to 12 s each on 16 vCPUs (AMD EPYC).", "HSE06 single point, in the DFT code, 2 runs (73 atoms): 61 to 62 s each on 16 vCPUs (AMD EPYC).", "RPA+ single point on r²SCAN's orbitals, in the DFT code, 2 runs (73 atoms): 1,516 to 1,545 s each on 32 vCPUs (AMD EPYC).", "RPA+ single point on HSE06's orbitals, in the DFT code, 2 runs (73 atoms): 1,835 to 1,915 s each on 32 vCPUs (AMD EPYC).", "CCSD(T) within RPA+ single point on HSE06's orbitals, in the DFT code, 2 runs (73 atoms): 4,221 to 4,472 s each on 32 vCPUs (AMD EPYC)."]}